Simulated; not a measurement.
{"formula": "La2Rh3IrGe4", "space_group": "P-4m2", "property": "orbital make-up of the electronic states", "method": {"name": "r²SCAN, with Löwdin's projections of the states", "program": "our DFT code", "known_error": "In our tests on 61 crystals, our DFT code and VASP agreed within 0.05 eV on a centre and 1 point on a share nine times in ten, but another choice of orbitals often changes a share by 10 to 60% of itself, and typically moves a centre by 0.1 eV, or by 0.3 for an early metal's d and 0.7 for a metal's p."}, "notes": ["Our DFT code projects the states on free atoms' orbitals, made orthogonal by Löwdin's method, and our own script averages over energy, so counts and shares are approximate.", "A shell's centre is the mean energy of the middle 80% of its filled states, over all its element's atoms, and its marks are the means around their 10% and 90% points. Its count includes its share of the bonds, so a formally empty shell has one too.", "Energies are from the Fermi level, and states are counted down to −12 eV, or −17 for La 5d, Ge 4s and Ge 4p. A shell may have gaps between its marks, so its centre is a mean and needn't be a level. Weight in a distant band can pull a mark far out, and the centre too.", "Densities of states are of both spins, and are converged to about 5%, except beside narrow peaks and in dips. Those at the Fermi level are averaged over about 0.1 eV, so beside a steep edge they take in its tail.", "The rest of the states lies in shells that aren't named, such as most elements' outer s, or in no orbital, as between the atoms. Most metals' empty p shells aren't projected on, so their neighbours' counts and shares take in part of that weight.", "The d shell of La is wide enough to take in part of the neighbours' states, so its weight in the filled states and at the Fermi level can be too high.", "The f shell of La is empty in the free atom, so its count is mixed in from other states, and its weight in the filled states and at the Fermi level depends much on the projection.", "These states are calculated without spin–orbit coupling, which would split Ir 5d."], "caution": "The crystal's structure or ground state is in some doubt; see the notes after the results.", "structure": {"cell": {"a": 4.289, "c": 10.115}, "sites": [["La", "2g", 0, 0.5, 0.2563], ["Rh", "1a", 0, 0, 0], ["Rh", "2g", 0, 0.5, 0.6256], ["Ir", "1b", 0.5, 0.5, 0], ["Ge", "1c", 0.5, 0.5, 0.5], ["Ge", "1d", 0, 0, 0.5], ["Ge", "2g", 0, 0.5, 0.8714]], "relaxed_in": "r²SCAN", "starting_structure": "a calculated one from the Alexandria database"}, "values": {"filled_shells": {"La 5d": {"electrons_per_atom": 2.1, "centre_eV": -2.76, "lower_mark_eV": -8.1, "upper_mark_eV": -0.3}, "La 4f": {"electrons_per_atom": 0.2, "centre_eV": -1.9, "lower_mark_eV": -5.1, "upper_mark_eV": -0.2}, "Rh 4d": {"electrons_per_atom": 8.4, "centre_eV": -2.74, "lower_mark_eV": -4.8, "upper_mark_eV": -1.2}, "Ir 5d": {"electrons_per_atom": 8.0, "centre_eV": -3.06, "lower_mark_eV": -5.1, "upper_mark_eV": -1.5}, "Ge 4s": {"electrons_per_atom": 1.4, "centre_eV": -9.17, "lower_mark_eV": -10.4, "upper_mark_eV": -4.3}, "Ge 4p": {"electrons_per_atom": 2.7, "centre_eV": -3.54, "lower_mark_eV": -6.3, "upper_mark_eV": -0.7}}, "states_at_the_fermi_level_per_eV_per_atom": 0.58, "mean_states_per_eV_per_atom_in_ranges_from_the_fermi_level": {"−1.5 to 0 eV": 0.56, "−0.3 to 0 eV": 0.59, "0 to 0.3 eV": 0.48, "0 to 1.5 eV": 0.48}, "shares_at_the_fermi_level_percent": {"Ge 4p": 29, "La 5d": 27, "Rh 4d": 25, "Ir 5d": 6, "Ge 4s": 3, "La 4f": 3, "the rest": 7}, "states_at_the_fermi_level_per_eV_per_atom_of_its_element": {"La 5d": 0.77, "La 4f": 0.091, "Rh 4d": 0.49, "Ir 5d": 0.37, "Ge 4s": 0.048, "Ge 4p": 0.42}}, "ground_state": {"method": "r²SCAN", "program": "our DFT code", "energy_above_hull_meV_per_atom": 19, "magnetic_order": "none"}, "notes_on_the_results": {"notes": ["Within 1.5 eV of the Fermi level the density of states, per eV and atom and averaged over about 0.1 eV, is highest (0.67) at +0.65 eV. Within 1.5 eV of the Fermi level it is lowest (0.32) at the upper end of that range.", "The remaining notes are on the crystal's structure and ground state.", "Another structure of this formula, one from the Materials Project in space group P-4m2 too but with its atoms arranged differently, lies 19 meV per atom below the crystal."]}, "run_times": {"this_property": ["Our DFT code, r²SCAN single point with density of states (10 atoms, 256 k-points, 1,575-point k-mesh for the density of states): 30 s on 16 vCPUs (AMD EPYC)."]}}